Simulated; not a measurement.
{"formula": "VS2", "space_group": "P-3m1", "property": "Raman spectrum", "method": {"name": "harmonic modes at Γ, from force constants by displacements in r²SCAN+rVV10", "program": "The DFT code, with our own scripts for the modes and their symmetries", "known_error": "In our tests on 8 metals, half of 23 measured Raman lines were met within 2.1%, but three were 13 to 15% off."}, "notes": ["The lines' areas aren't calculated.", "Scattering by magnons is left out.", "The k-points can move a metal's low modes far: in our tests a denser mesh raised one by half in one metal, and made a large imaginary one real in another.", "The remaining notes are on the crystal's structure and ground state.", "A real form can lie above another if it is made at high pressure or temperature. DFT can also misrank two forms, as r²SCAN puts rutile above anatase, and hcp Co above bcc.", "r²SCAN+rVV10 can give a metal moments that are too large, or that the real one lacks, and can choose the wrong order."], "caution": "Some of these results are doubtful; see the notes after them.", "values": {"lines_allowed_by_symmetry": 2, "strongest_line_cm-1": null, "strongest_line_percent_of_area": null, "strongest_line_efficiency_1e-9_per_cm_per_sr": null, "total_efficiency_1e-9_per_cm_per_sr": null, "lines": [{"frequency_cm-1": 248, "symmetry": "Eg", "kinetic_energy_and_motion": "S 100%"}, {"frequency_cm-1": 355, "symmetry": "A1g", "kinetic_energy_and_motion": "S 100%"}], "optical_modes_by_where_symmetry_allows_them": {"Raman": "A1g + Eg", "infrared": "A2u + Eu"}}, "structure": {"cell": {"a": 3.257, "c": 5.747}, "sites": [["V", "1a", 0, 0, 0], ["S", "2d", "1/3", "2/3", 0.2472]], "relaxed_in": "r²SCAN+rVV10", "starting_structure": "a calculated one from the Materials Project"}, "ground_state": {"method": "r²SCAN+rVV10", "program": "dft", "energy_above_hull_meV_per_atom": 27, "magnetic_order": "ferromagnetic", "kind_of_order_is_decided_in_this_method": false}, "notes_on_the_results": {"notes": ["In r²SCAN+rVV10 the crystal has no gap, so any laser would be in resonance.", "Its harmonic spectrum, by frozen waves, has a mode of 61i cm⁻¹ at K, so the crystal may distort at 0 K, and all of this is for the undistorted structure. r²SCAN can invent an imaginary mode in a magnetic metal: in our test it gave a stable ferromagnet (hcp Co) a large one, in two programs.", "The remaining notes are on the crystal's structure and ground state.", "Another structure of this formula, one from the Materials Project in space group P6_3/mmc, lies 13 meV per atom below the crystal.", "The magnetic order is undecided, since the lowest states are too close to rank with confidence.", "The V ions lie on a symmetry axis and, by a rough count from the net moment, may have their d level partly filled, and no run started from a Jahn–Teller distortion that alternates from ion to ion. So r²SCAN+rVV10 could have missed a gap that needs such a distortion, or an order of the orbitals or charges.", "The ground state's bands, in r²SCAN+rVV10, touch or overlap only slightly, and that functional can close a real gap."]}, "run_times": {"this_property": ["r²SCAN+rVV10 finite-difference Γ-point phonons with their ground state (3 atoms, 4,356 k-points, spin-polarised): 2.6 min on 16 vCPUs (AMD EPYC)."]}}